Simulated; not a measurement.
{"formula": "AcFeN3", "space_group": "C2/m", "property": "magnetic ordering temperature, exchange couplings and magnons", "method": {"name": "r²SCAN linear response, with a classical Monte Carlo", "program": "The DFT code and UppASD 6.0.2"}, "notes": ["The spins are turned slightly, with all the electrons free to relax, and the energy is mapped on E = −Σ J e·e over pairs of unit vectors, so a positive J favours parallel spins.", "The magnons are from linear spin-wave theory without anisotropy.", "The Curie–Weiss temperature is much rougher than an ordering temperature, and can have the wrong sign where couplings compete.", "A coupling's neighbours are the number of such pairs that an atom of its first site has, on average.", "With the same couplings, quantum spins S would have mean-field and Curie–Weiss temperatures (S + 1)/S times as large as these classical ones.", "An element's sites are numbered as they come in the structure.", "The values leave out spin–orbit coupling.", "The remaining notes are on the crystal's structure and ground state.", "r²SCAN can choose the wrong magnetic order, or give one to a crystal that really has none."], "caution": "Some of these results are doubtful; see the notes after them.", "values": {"neel_temperature_K": 60, "mean_field_temperature_K": 943, "curie_weiss_temperature_K": -1010, "model_keeps_the_order": true, "magnon_bandwidth_meV": 257, "fastest_magnon_speed_km_per_s": 100, "slowest_magnon_speed_km_per_s": 33, "mean_spins_with_what_they_induce_μB": {"Fe": 1.14}, "chief_couplings": [{"pair": "Fe–Fe", "distance_Å": 2.28, "neighbours": 1, "spins": "opposed", "J_meV": -222.6}, {"pair": "Fe–Fe", "distance_Å": 4.2, "neighbours": 2, "spins": "opposed", "J_meV": -7.3}, {"pair": "Fe–Fe", "distance_Å": 4.78, "neighbours": 2, "spins": "parallel", "J_meV": -1.7}, {"pair": "Fe–Fe", "distance_Å": 5.38, "neighbours": 1, "spins": "opposed", "J_meV": -17.1}, {"pair": "Fe–Fe", "distance_Å": 6.72, "neighbours": 1, "spins": "parallel", "J_meV": 1.3}, {"pair": "Fe–Fe", "distance_Å": 6.72, "neighbours": 1, "spins": "opposed", "J_meV": -1.1}]}, "structure": {"cell": {"a": 11.041, "b": 4.203, "c": 7.456, "beta": 99.78}, "sites": [["Fe", "4i", 0.0372, 0, 0.1523], ["Ac", "4i", 0.3234, 0, 0.2234], ["N", "4i", 0.1014, 0, 0.376], ["N", "4i", 0.128, 0, 0.9653], ["N", "4i", 0.1538, 0, 0.5306]], "relaxed_in": "r²SCAN", "starting_structure": "a calculated one from the Alexandria database"}, "ground_state": {"method": "r²SCAN", "program": "dft", "energy_above_hull_meV_per_atom": 163, "magnetic_order": "antiferromagnetic"}, "notes_on_the_results": {"notes": ["In this calculation it is an insulator. The moments on N1 (0.20 μB) and N3 (0.34 μB) count as induced, and not as spins. Induced moments are by Hirshfeld's partitioning.", "All of one atom's couplings add up to: Fe +246 meV. In such a sum each counts as positive where it favours this order. The model fades them out between 7 and 14 Å, and each sum is of the faded ones, though the chief couplings are given whole. In the model, parallel spins lie 253 meV per spin above this order, with the structure held.", "This order isn't quite stable in the model, but cooling it in UppASD finds nothing that is lower by a thousandth of its energy.", "In one direction its order has next to no stiffness, since its layers or chains are hardly coupled or since couplings cancel, and a lone layer or chain of such spins never quite orders. So the Monte Carlo's figure is only an estimate: the temperature at which the order spreads across the finite sample that was simulated, or across one of its layers. Whether and where the real crystal orders would depend on its anisotropy and on quantum fluctuations, which are left out.", "The response is on a k-mesh of 60 points, with a smearing of 0.05 eV.", "For Cr, Mn, Fe and Ni, r²SCAN's couplings are usually too strong (judging by Alaei et al., arXiv:2504.15764). Classical spins order too low, which partly hides that in the temperature.", "The remaining notes are on the crystal's structure and ground state.", "In its magnetic order, a distortion strains the crystal by up to 1.0% and shifts atoms by up to 0.03 Å, which is averaged out in the structure that is given.", "Without a U, the gap in r²SCAN of a compound with moments on an open d shell can be several times too narrow."]}, "run_times": {"this_property": ["r²SCAN single point (20 atoms, 60 k-points, spin-polarised, light settings): 72 s on 16 vCPUs (Intel Xeon).", "r²SCAN single point with exchange couplings (20 atoms, 60 k-points, spin-polarised): 3.1 min on 16 vCPUs (Intel Xeon).", "UppASD, classical Heisenberg Monte Carlo temperature scan with the model's ground state and spin waves (4 spins and 264 couplings per cell, supercells of some thousands of spins): 3.8 min on 2 vCPUs (AMD EPYC).", "UppASD, classical Heisenberg Monte Carlo temperature scan with the model's ground state and spin waves, repeated with runs 16 times as long (4 spins and 264 couplings per cell, supercells of some thousands of spins): 19 min on 4 vCPUs (Intel Xeon).", "Together these used 2.5 vCPU-hours."]}}